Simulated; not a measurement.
{"formula": "InP", "crystal": "InP", "space_group": "F-43m", "property": "how much a point defect lowers the lattice thermal conductivity", "of": {"defect": "Sn on P's site", "site": "4c (0.25, 0.25, 0.25)", "charge": -1, "unpaired_electrons": 0, "guest's_distance_from_that_site_in_r²SCAN_Å": 0.01, "masses_amu": {"Sn": 118.7, "P": 31.0}, "1e20_per_cm3_as_percent_of_the_atoms": 0.26}, "series": ["Defects on P's site in InP, at a charge of −1, as scatterers of heat", "Sn on P's site in InP, at each charge, as a scatterer of heat", "Sn on P's site in different crystals, at a charge of −1, as a scatterer of heat"], "method": {"programs": "VASP 6.6.1 for the forces, phono3py 4.13 for three-phonon scattering and the Boltzmann equation, FourPhonon 1.3 for four-phonon scattering, and our own scripts for the sum over the three lowest branches, isotope scattering (by Tamura's formula), relaxations, force constants and T-matrix", "steps": ["The defect's spin and starting structure were taken from a separate search of ours in VASP, among several structures. By that search's energies in r²SCAN+rVV10, set against HSE06's band edges, this is its stable charge for Fermi levels from 0.67 to 1.42 eV above the valence-band top, in a gap of 1.42 eV.", "It was relaxed in r²SCAN in supercells of 64 and 216 sites, and from r²SCAN's structure in HSE06 and in PBEsol in 64, each at that method's own lattice constants, in a uniform background charge. Since one k-point can distort a defect in the small supercell, r²SCAN relaxed it there with 4 symmetric ones, and the force that one alone then leaves was taken out of the other two methods' relaxations. Its distances and stretching constants are given for the large supercell in r²SCAN, and for the small one in the other two.", "In each of those, force constants were calculated for the guest and its first neighbours, and for any far-moved or spin-bearing atoms and their neighbours, by moves of ±0.02 Å, with symmetry used for equivalent atoms. In r²SCAN's small supercell that was done for the nearest 17 atoms, out to about the second neighbours, and every method takes the outer ones' part from there. HSE06 and PBEsol take the change from the small supercell to the large one from r²SCAN. Further out, to about 12 Å, the change in the force constants comes from the defect's strain and the pure crystal's third-order constants.", "Each phonon's rate of scattering is the T-matrix's, which holds to all orders for one defect in an endless crystal (after Mingo and others, 2010). It's averaged over the defect's orientations, multiplied by the concentration, and added to the phonon's other rates. A rate that is given for a frequency is a weighted mean over the phonons within about 12% of it, each scaled to it as the fourth power (or within about 20% and as the square, for the pure crystal's). So near a sharp resonance it can be far from the rate at that very frequency. Mass and bonds interfere, so their separate parts don't add up to the whole. A resonance here is a frequency at which one scattering channel's phase shift rises through an odd multiple of π/2, where that channel scatters as strongly as it can. It may be sharp or very broad, and is counted only if the shift goes on by at least 0.1π before it falls back. The shifts are found with the crystal's spectrum smoothed over about 0.2% of its highest frequency, so a resonance that needs a sharper feature of that spectrum, such as a flat band's edge, isn't counted. In 200 tests on coarser grids of frequencies and wavevectors, 96% gave the same result within 3%. In the others the lowest resonance moved by up to 60%, or was found on only one grid.", "The pure crystal was relaxed in each method, at 0 K and with no thermal expansion. HSE06's was relaxed in r²SCAN with the hybrid's change in the forces and stress added, as found in a supercell of 64 atoms.", "Its harmonic force constants come from moving each atom by ±0.02 Å, in r²SCAN in a supercell of 216 atoms. HSE06's and PBEsol's are those, plus the method's own difference from r²SCAN in 64 atoms. Each supercell has one k-point, away from Γ, and a cutoff of 420 eV. The host's In has its d shell in the PAW core. The dipoles' long-range part has VASP's Born charges in PBEsol, and the electronic permittivity in r²SCAN from our DFT code. It's multiplied by 1.01 in HSE06 and 0.87 in PBEsol, as fitted to their distant force constants.", "Its third- and fourth-order constants were fitted to the forces in small, randomly shaken supercells, in r²SCAN and in PBEsol. HSE06 has no fit of its own. It takes r²SCAN's, with the third order multiplied by 1.04, the ratio of the two methods' cubic forces in one shaken supercell.", "The conductivity is the lattice's alone, with three-phonon, four-phonon and natural isotope scattering, and is a mean over directions unless one is named. Relaxation times were summed over a mesh of 29,791 wavevectors, except in the three lowest branches, which our own script summed over 6,000 distinct ones that crowd towards Γ. There the three- and four-phonon rates are interpolated, with the three-phonon ones near Γ calculated on meshes two and four times as fine. For longer waves than were calculated, both are taken to fall as the square of the frequency. What the full solution of the Boltzmann equation adds to the relaxation times' result was taken from a mesh of 9,261 wavevectors, and the tunnelling between branches was added."], "known_error": "This method missed our pass mark against measurements at 300 K. For 11 impurities that give few free carriers, r²SCAN's added thermal resistivity is typically off by a factor of 1.6, either way, where the mark was 1.5. The worst three are off by 2.5 to 3, and the conductivity itself typically by 22%. Of 21 pairs of their samples that differ clearly, 15 are in the right order. A twelfth impurity gave no result. It's much worse for dopants that give free carriers. For five in Si, 3C-SiC and GaN, the measured added resistivity is typically four times r²SCAN's, and can be far more, probably because the carriers' own scattering is left out. So these values aren't those of a crystal with that many free carriers. The change in the force constants is cut off beyond the nearest atoms, in every method alike. Against r²SCAN's own forces for a frozen sound wave, on ten dopants, that put the bonds' part of the scattering off by about 10% in the middle of the acoustic band, and by a typical factor of 1.5 (2.7 at worst) at the lowest frequencies tested, either way. Against published calculations of 12 defects, r²SCAN's added resistivity is within 40% for nine. For three shallow dopants it's about two to four times smaller than theirs, which we haven't explained."}, "results": {"r²SCAN": {"mean_conductivity_at_300_K_without_free_carriers_W_per_m_K": {"pure": 63.4, "1e17 per cm³": 62.9, "1e18 per cm³": 59.3, "1e19 per cm³": 44.9, "1e20 per cm³": 25.7, "1e21 per cm³": 12.4}, "defects_per_cm3_that_lower_it_by": {"a tenth": 1.7e+18, "half": 4.6e+19}, "with_1e20_defects_per_cm3": {"fall_at_300_K_percent": 59, "added_thermal_resistivity_at_300_K_m_K_per_kW": 23, "conductivity_at_300_K_with_part_of_the_scattering_W_per_m_K": {"the change of mass alone": 34.5, "the change of the bonds alone": 35.3}, "other_conductivities_W_per_m_K": {"at 200 K": {"pure": 114, "with_defects": 36.8}, "at 400 K": {"pure": 41.8, "with_defects": 19.9}, "at 600 K": {"pure": 23.1, "with_defects": 13.6}, "with boundaries that limit free paths to 20 nm, at 300 K": {"pure": 5.05, "with_defects": 3.76}, "with boundaries that limit free paths to 100 nm, at 300 K": {"pure": 14.2, "with_defects": 8.18}, "with boundaries that limit free paths to 1000 nm, at 300 K": {"pure": 36.9, "with_defects": 15.7}}, "below_which_half_of_the_heat_is_carried_by_relaxation_times_at_300_K": {"frequency_THz": {"pure": 1.5}, "free_path_nm": {"pure": 620}}, "mean_scattering_rates_of_phonons_at_300_K_per_ns": {"0.5 THz": {"by_the_defects": 0.058, "by_their_mass_alone": 0.032, "by_their_bonds_alone": 0.022, "in_the_pure_crystal": 1.2}, "1 THz": {"by_the_defects": 2.2, "by_their_mass_alone": 0.82, "by_their_bonds_alone": 0.57, "in_the_pure_crystal": 5.0}, "1.5 THz": {"by_the_defects": 100, "by_their_mass_alone": 13, "by_their_bonds_alone": 16, "in_the_pure_crystal": 5.9}, "2 THz": {"by_the_defects": 66, "by_their_mass_alone": 16, "by_their_bonds_alone": 63, "in_the_pure_crystal": 20}}}, "lowest_resonance": {"frequency_THz": 1.5}, "the_guest's_neighbours": [{"to": "4 In", "distance_Å": 2.7, "stretching_constant_eV_per_Å2": 7.5}], "P's_neighbours_in_the_pure_crystal": [{"to": "4 In", "distance_Å": 2.58, "stretching_constant_eV_per_Å2": 5.6}], "principal_stiffnesses_against_moving_that_atom_alone_eV_per_Å2": {"Sn": [11.2, 11.2, 11.2], "P in the pure crystal": [10.5, 10.5, 10.5]}}, "HSE06": {"mean_conductivity_at_300_K_without_free_carriers_W_per_m_K": {"pure": 70.2, "1e17 per cm³": 69.6, "1e18 per cm³": 65.6, "1e19 per cm³": 49.5, "1e20 per cm³": 28.4, "1e21 per cm³": 13.5}, "defects_per_cm3_that_lower_it_by": {"a tenth": 1.7e+18, "half": 4.5e+19}, "with_1e20_defects_per_cm3": {"fall_at_300_K_percent": 60, "added_thermal_resistivity_at_300_K_m_K_per_kW": 21, "conductivity_at_300_K_with_part_of_the_scattering_W_per_m_K": {"the change of mass alone": 37.7, "the change of the bonds alone": 39.7}, "other_conductivities_W_per_m_K": {"at 200 K": {"pure": 124, "with_defects": 40.5}, "at 400 K": {"pure": 46.4, "with_defects": 22.0}, "at 600 K": {"pure": 26.5, "with_defects": 15.1}, "with boundaries that limit free paths to 20 nm, at 300 K": {"pure": 5.17, "with_defects": 3.86}, "with boundaries that limit free paths to 100 nm, at 300 K": {"pure": 14.8, "with_defects": 8.61}, "with boundaries that limit free paths to 1000 nm, at 300 K": {"pure": 39.8, "with_defects": 17.2}}, "below_which_half_of_the_heat_is_carried_by_relaxation_times_at_300_K": {"frequency_THz": {"pure": 1.6}, "free_path_nm": {"pure": 690}}, "mean_scattering_rates_of_phonons_at_300_K_per_ns": {"0.5 THz": {"by_the_defects": 0.05, "by_their_mass_alone": 0.028, "by_their_bonds_alone": 0.018, "in_the_pure_crystal": 1.1}, "1 THz": {"by_the_defects": 1.7, "by_their_mass_alone": 0.68, "by_their_bonds_alone": 0.45, "in_the_pure_crystal": 4.9}, "1.5 THz": {"by_the_defects": 75, "by_their_mass_alone": 9.3, "by_their_bonds_alone": 7.7, "in_the_pure_crystal": 4.6}, "2 THz": {"by_the_defects": 73, "by_their_mass_alone": 19, "by_their_bonds_alone": 65, "in_the_pure_crystal": 17}}}, "lowest_resonance": {"frequency_THz": 1.6}, "the_guest's_neighbours": [{"to": "4 In", "distance_Å": 2.68, "stretching_constant_eV_per_Å2": 7.9}], "P's_neighbours_in_the_pure_crystal": [{"to": "4 In", "distance_Å": 2.56, "stretching_constant_eV_per_Å2": 5.8}], "principal_stiffnesses_against_moving_that_atom_alone_eV_per_Å2": {"Sn": [11.6, 11.6, 11.6], "P in the pure crystal": [10.9, 10.9, 10.9]}}, "PBEsol": {"mean_conductivity_at_300_K_without_free_carriers_W_per_m_K": {"pure": 52.4, "1e17 per cm³": 52.1, "1e18 per cm³": 49.2, "1e19 per cm³": 37.7, "1e20 per cm³": 21.9, "1e21 per cm³": 11.1}, "defects_per_cm3_that_lower_it_by": {"a tenth": 1.8e+18, "half": 5.1e+19}, "with_1e20_defects_per_cm3": {"fall_at_300_K_percent": 58, "added_thermal_resistivity_at_300_K_m_K_per_kW": 27, "conductivity_at_300_K_with_part_of_the_scattering_W_per_m_K": {"the change of mass alone": 29.8, "the change of the bonds alone": 28.6}, "other_conductivities_W_per_m_K": {"at 200 K": {"pure": 97.6, "with_defects": 31.7}, "at 400 K": {"pure": 34.2, "with_defects": 16.9}, "at 600 K": {"pure": 18.5, "with_defects": 11.3}, "with boundaries that limit free paths to 20 nm, at 300 K": {"pure": 4.65, "with_defects": 3.47}, "with boundaries that limit free paths to 100 nm, at 300 K": {"pure": 12.4, "with_defects": 7.13}, "with boundaries that limit free paths to 1000 nm, at 300 K": {"pure": 30.6, "with_defects": 13.2}}, "below_which_half_of_the_heat_is_carried_by_relaxation_times_at_300_K": {"frequency_THz": {"pure": 1.4}, "free_path_nm": {"pure": 630}}, "mean_scattering_rates_of_phonons_at_300_K_per_ns": {"0.5 THz": {"by_the_defects": 0.079, "by_their_mass_alone": 0.037, "by_their_bonds_alone": 0.035, "in_the_pure_crystal": 1.5}, "1 THz": {"by_the_defects": 4.2, "by_their_mass_alone": 1.1, "by_their_bonds_alone": 1.1, "in_the_pure_crystal": 4.5}, "1.5 THz": {"by_the_defects": 92, "by_their_mass_alone": 19, "by_their_bonds_alone": 58, "in_the_pure_crystal": 9.6}, "2 THz": {"by_the_defects": 55, "by_their_mass_alone": 11, "by_their_bonds_alone": 51, "in_the_pure_crystal": 27}}}, "lowest_resonance": {"frequency_THz": 1.4}, "the_guest's_neighbours": [{"to": "4 In", "distance_Å": 2.68, "stretching_constant_eV_per_Å2": 7.5}], "P's_neighbours_in_the_pure_crystal": [{"to": "4 In", "distance_Å": 2.57, "stretching_constant_eV_per_Å2": 5.6}], "principal_stiffnesses_against_moving_that_atom_alone_eV_per_Å2": {"Sn": [10.7, 10.7, 10.7], "P in the pure crystal": [10.2, 10.2, 10.2]}}}, "agreement": "At 300 K, 1e20 of these defects per cm³ lower the mean conductivity by 59% in r²SCAN, 60% in HSE06 and 58% in PBEsol. So the methods roughly agree on the added resistivity, whose largest value is 1.26 times the smallest. Beside that of the P that it replaces, the guest's mean stiffness is 7% higher in r²SCAN, 6% higher in HSE06 and 5% higher in PBEsol. In every method the changes of mass and of the bonds scatter about equally. The lowest resonance is at 1.5 THz in r²SCAN, 1.6 THz in HSE06 and 1.4 THz in PBEsol.", "structure": {"host": {"cell_in_Å": {"r²SCAN": {"a": 5.947}, "HSE06": {"a": 5.922}, "PBEsol": {"a": 5.932}}, "sites_in_r²SCAN": [["In", "4a", 0.0, 0.0, 0.0], ["P", "4c", 0.25, 0.25, 0.25]], "starting_structure": "a measured one from the Crystallography Open Database"}, "the_guest's_place_in_r²SCAN_as_fractions_of_the_cell": [0.25, 0.25, 0.251], "nearby_atoms_in_r²SCAN_in_Å_from_the_guest_with_x_along_a_and_y_in_the_plane_of_a_and_b": [["Sn", 0.0, 0.0, 0.0], ["In", -1.55, 1.56, 1.55], ["In", -1.55, -1.55, -1.56], ["In", 1.56, 1.56, -1.56], ["In", 1.56, -1.55, 1.55], ["P", 3.02, 3.02, -0.01], ["P", -3.02, -3.02, -0.02], ["P", -3.02, -0.01, -3.03], ["P", 0.01, 3.02, -3.02], ["P", 3.02, -0.01, 3.02], ["P", 0.02, -3.02, 3.02], ["P", 3.02, -3.02, 0.01], ["P", -0.01, -3.02, -3.03], ["P", 3.02, 0.01, -3.02], ["P", -3.02, 3.02, 0.01], ["P", -3.02, 0.02, 3.02], ["P", -0.01, 3.03, 3.02]]}, "notes": {"on all the methods": ["These values are for this defect alone, spread at random, with no clusters or precipitates. The higher concentrations may be far more than the crystal can dissolve.", "A charged defect comes with free carriers or with other defects that balance its charge, and their own scattering is left out, as is any heat that carriers conduct. For a shallow dopant, the free carriers can scatter more than the dopant does.", "The charge's pull on the ions is included only within the supercell. In 16 tests in r²SCAN, carrying it on to 11 Å by Coulomb's law typically raised the added resistivity by about 10% (from −4 to +21%), so it's probably a little low here, unless other charges screen that pull. The rates at the lowest frequencies typically rose by half, and at most nearly threefold, while some others fell. In 56 more tests it moved the lowest resonance by over 10% in about a tenth, and at most by a factor of two.", "Spin–orbit coupling is left out.", "In r²SCAN, the added resistivity at 1e20 per cm³ changes by 1.8% without the finest mesh of wavevectors, by relaxation times, and by 6.5% if the second neighbours' own force constants come from the strain alone.", "The pure crystal's own force constants and scattering rates were calculated once beforehand, in 161 core-hours, which the runs below leave out.", "VASP prints its BRMIX warning once in a charged cell's first, rough run, since that starts from neutral atoms' density. That one is harmless."]}, "run_times": ["r²SCAN relaxation in VASP, 2 runs (64 to 216 atoms): 781 to 805 s each on 32 vCPUs (AMD EPYC, Intel Xeon).", "r²SCAN relaxation in VASP (64 atoms): 76 s on 16 vCPUs (AMD EPYC).", "r²SCAN force constants in VASP (64 atoms): 1,083 s on 16 vCPUs (AMD EPYC).", "the change in the force constants, and the supercell's stability, 4 runs: 2 to 3 s each on 4 vCPUs (AMD EPYC).", "r²SCAN force constants in VASP, 2 runs (216 atoms): 1,202 to 1,390 s each on 32 vCPUs (AMD EPYC).", "the T-matrix, and the Boltzmann equation in phono3py, 3 runs: 264 to 476 s each on 16 vCPUs (AMD EPYC, Intel Xeon).", "the scattering's phase shifts, for any resonances, 3 runs: 67 to 78 s each on 16 vCPUs (AMD EPYC).", "HSE06 relaxation in VASP (64 atoms): 313 s on 16 vCPUs (AMD EPYC).", "HSE06 force constants in VASP (64 atoms): 1,479 s on 16 vCPUs (AMD EPYC).", "PBEsol relaxation in VASP (64 atoms): 144 s on 16 vCPUs (Intel Xeon).", "PBEsol force constants in VASP (64 atoms): 146 s on 16 vCPUs (Intel Xeon)."]}